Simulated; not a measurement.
{"formula": "Ti5Si3", "space_group": "P6_3/mcm", "property": "dilute substitutional solute", "of": {"solute": "Rh"}, "method": {"name": "r²SCAN supercell, relaxed in a fixed cell and corrected for its strain", "program": "dft", "known_error": "In pure non-magnetic metals, plain r²SCAN missed 22 measured heats of solution by 0.13 eV on average and up to 0.5, 32 changes of volume by 0.6 Å³ and up to 3.8, with transition metals' the worst, and 18 bindings with a vacancy by 0.07 eV and up to 0.2, and all three heats at saturation were 0.3 to 0.7 eV too high; no compound was checked."}, "notes": ["One atom of Rh took the place of one of Si or Ti in a supercell of 96 atoms that repeats every 10.2 Å, and the atoms were relaxed in the fixed cell. Each of three unlike sites was calculated.", "No site between the atoms was calculated. Each relaxation kept its starting symmetry, so a lower form with less would have been missed. Zero-point motion and the entropy of vibrations are left out.", "An element's sites are numbered in the order in which the structure lists them."], "structure": {"cell": {"a": 7.445, "c": 5.112}, "sites": [["Ti", "4d", "1/3", "2/3", 0], ["Ti", "6g", 0.2506, 0, 0.25], ["Si", "6g", 0.6081, 0, 0.25]], "relaxed_in": "r²SCAN", "starting_structure": "a measured one from the Crystallography Open Database"}, "values": {"heat_of_solution_from_its_element_eV": null, "heat_of_solution_at_saturation_eV": null, "change_of_volume_Å3_per_solute_atom": null}, "ground_state": {"method": "r²SCAN", "program": "dft", "energy_above_hull_meV_per_atom": 0, "magnetic_order": "none"}, "notes_on_the_results": {"notes": ["With the Rh on Ti1, a check fails. It changes the moments of atoms over 5.0 Å away by up to 0.4 μB, so the supercell has left the crystal's magnetic state. So the numbers below are only as calculated, and none counts as a value.", "Its heat of solution on Si is −0.91 eV, counted from fcc Rh (space group Fm-3m), so dissolving it gives off heat. That is for the growth of the host that favours the solute most, with a chemical potential, counted from the element at 0 K, of −2.13 eV for Si, in equilibrium with solid Ti₂Si (structure by analogy). It would be −0.71 eV on Ti1 and −0.23 eV on Ti2, in the growth that favours each. At saturation the heat on Ti1 is 0.70 eV, with chemical potentials, counted from the elements at 0 K, of −1.41 eV for Rh and −0.71 eV for Ti, in equilibrium with solid Ti₅Si₄ from the Materials Project and solid TiRhSi from the Materials Project. The higher that is, the less dissolves.", "Relaxing moves the nearest atoms: 9 Ti by up to 0.14 Å outwards; 2 Si by 0.10 Å inwards on average. By the cell's stress and the host's bulk modulus, each atom of Rh would swell the crystal by 1.5 Å³, or 10% of a mean atom's volume. The Rh has next to no moment."]}, "run_times": {"this_property": ["Choice of a supercell: 2 s on 16 vCPUs (Intel Xeon).", "r²SCAN single point, 9 runs: from 11 s (16 atoms, 900 k-points) to 16 min (96 atoms, 3×3×3 k-mesh, spin-polarised) on 16 vCPUs, summing to 52 min.", "r²SCAN relaxation in a fixed cell, 7 runs (96 atoms, 3×3×3 k-mesh): from 89 s (4 steps) to 4.9 min (spin-polarised, 4 steps) on 16 vCPUs (AMD EPYC), summing to 17 min.", "Together these used 18 vCPU-hours.", "Its runs, timed or not, include those on the perfect crystal, but not any shared ones behind its elements' energies and its competing phases."]}}